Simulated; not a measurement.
{"formula": "Ca2Au4Al3Sn", "space_group": "P-4m2", "property": "electric field gradients and quadrupole couplings", "method": {"name": "r²SCAN", "program": "dft", "known_error": "These runs use's own PAW data, which differ from the ground state's."}, "notes": ["The gradients are for atoms at rest. Vzz is the tensor's principal value of largest size. A coupling is the size of eQVzz/h, for the isotope's tabulated quadrupole moment Q (Stone, IAEA, INDC(NDS)-0833, 2021). A site's number counts its element's sites in the structure's order.", "Spin–orbit coupling is left out, which can move the gradients at and beside Au and Sn. In our tests it moved some heavy elements' by next to nothing, and Bi's in Bi₂Se₃ by over half."], "caution": "Some of these results are doubtful; see the notes after them.", "values": {"sites": {"Ca": {"Vzz_1e21_V_per_m2": 1.13, "asymmetry": 0.41, "isotope": "43Ca", "quadrupole_coupling_size_MHz": 1.11, "highest_NQR_line_MHz": 0.234}, "Au1": {"Vzz_1e21_V_per_m2": 2.88, "asymmetry": 0.0, "Vzz_axis": "along c", "isotope": "197Au", "quadrupole_coupling_size_MHz": 38.1, "highest_NQR_line_MHz": 19.0}, "Au2": {"Vzz_1e21_V_per_m2": 4.4, "asymmetry": 0.0, "Vzz_axis": "along c", "isotope": "197Au", "quadrupole_coupling_size_MHz": 58.2, "highest_NQR_line_MHz": 29.1}, "Au3": {"Vzz_1e21_V_per_m2": -6.24, "asymmetry": 0.88, "Vzz_axis": "along c (towards a neighbouring Al)", "isotope": "197Au", "quadrupole_coupling_size_MHz": 82.5, "highest_NQR_line_MHz": 46.2}, "Al1": {"Vzz_1e21_V_per_m2": -1.54, "asymmetry": 0.0, "isotope": "27Al", "quadrupole_coupling_size_MHz": 5.44, "highest_NQR_line_MHz": 1.63}, "Al2": {"Vzz_1e21_V_per_m2": -0.81, "asymmetry": 0.15, "isotope": "27Al", "quadrupole_coupling_size_MHz": 2.86, "highest_NQR_line_MHz": 0.855}, "Sn": {"Vzz_1e21_V_per_m2": -5.24, "asymmetry": 0.0}}}, "structure": {"cell": {"a": 4.393, "c": 10.874}, "sites": [["Ca", "2g", 0, 0.5, 0.2423], ["Au", "1a", 0, 0, 0], ["Au", "1b", 0.5, 0.5, 0], ["Au", "2g", 0, 0.5, 0.6497], ["Al", "1c", 0.5, 0.5, 0.5], ["Al", "2g", 0, 0.5, 0.878], ["Sn", "1d", 0, 0, 0.5]], "relaxed_in": "r²SCAN", "starting_structure": "a calculated one from the Alexandria database"}, "ground_state": {"method": "r²SCAN", "program": "dft", "energy_above_hull_meV_per_atom": 49, "magnetic_order": "none"}, "notes_on_the_results": {"notes": ["At Au1, a coarser mesh of k-points changes the gradient by 6%.", "By Löwdin's projections in the DFT code, Au1's d orbitals hold 9.61 electrons, and dxy + dx²−y² − (dxz + dyz)/2 − dz² is 0.00, with z along the axis of Vzz; Au2's d orbitals hold 9.61 electrons, and dxy + dx²−y² − (dxz + dyz)/2 − dz² is −0.01, with z along the axis of Vzz; Au3's d orbitals hold 9.60 electrons, and dxy + dx²−y² − (dxz + dyz)/2 − dz² is +0.01, with z along the axis of Vzz. These counts move charge from anions to cations, so they compare only between sites with like neighbours, and to about 0.03 electron. A positive imbalance makes Vzz more positive, but uneven p orbitals, which aren't counted, often outweigh it.", "The gradient at Au1, Au2 and Au3 is less sure than the known error says. Those of linear gold(I) were 11 to 38% too small, and those of square-planar gold(III) up to 1.9 mm/s off, most of all where the measured one is near zero.", "At Ca, Al1, Al2 and Sn, a coarser mesh of k-points may change the gradient by up to a quarter, or by 0.04 × 10²¹ V/m² where it is small.", "Where the asymmetry is near 1, Vzz's sign and axis say little."]}, "run_times": {"this_property": ["r²SCAN single point with electric field gradients (10 atoms, 1,960 k-points): 2.0 min on 4 vCPUs (Intel Xeon).", "r²SCAN single point with electric field gradients on a coarser k-mesh as a check (10 atoms, 968 k-points): 1.7 min on 4 vCPUs (Intel Xeon).", "r²SCAN single point (10 atoms, 432 k-points): 34 s on 4 vCPUs (AMD EPYC).", "Together these used 17 vCPU-minutes."]}}